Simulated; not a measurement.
{"material": "amorphous SiO₂/largely crystalline HfO₂ with an oxide layer of 75% Ge and 25% Be", "family": "dipole layers between amorphous silica and largely crystalline hafnia", "design": {"dopant": "Ge", "codopant": "Be", "share": 25}, "added_cations_1e14_per_cm2": {"Be": 1.81, "Ge": 5.44}, "method": "Learned potentials made this structure. NEP89 quenched the two films, and PET-MAD relaxed them, and then, with every mass set to 25 u, melted the middle of the stack at 5000 K, held it at 3200 K for 4.5 ps, cooled it to 1400 K in 9 ps and then to 100 K, and relaxed it. r²SCAN at 500 eV (PAW, Γ point, dipole correction) then relaxed it for up to 12 steps, towards 0.12 eV/Å. Atoms tagged 0 stayed where the potentials put them, and those tagged 2 moved as one body. The undoped stacks' and crystalline oxides' values were calculated beforehand in the DFT code, with the same PAW files. A threshold shift is the vacuum step of a blank, which is the same stack with a layer of HfO₂, less this stack's.", "check_against_measurements": "This method missed its check: for six elements, differences between mean shifts were 0.32 V off, where 0.25 was allowed and predicting no change gives 0.44. That supports a large change's direction, and not its size. The other quantities are unchecked. No measured shift was compared for Be. No measured shift was compared for Ge.", "limits": "There is no silicon channel, gate metal or fixed charge, and the layer was put at the interface by hand. The potentials have no explicit long-range electrostatics. PET-MAD's energies favour large dipoles more than r²SCAN's do, so it probably exaggerates differences between layers. The slab's free faces can set its gap. The melt's height is fixed by an assumed volume for each oxide, which the added thickness mostly repeats.", "note": "This is one small glass. Its step scatters from glass to glass by 0.6 to 1.2 V, depending on the layer, so only the mean of many is a prediction. A state's shares are as the DFT code divides it among the atoms, and another division would give other shares.", "zero_of_the_shifts": "The blank only adds HfO₂ to HfO₂, which should shift nothing, yet its vacuum step lies 0.26 ± 0.05 V from that of the stack with no layer, for an unknown cause. So the zero of these shifts is unsure by about that much, and those from the blank were mostly more negative than the measured ones. This layer's mean shift is negative from the blank and positive from the stack with no layer, so the calculation doesn't show which way it moves a threshold.", "threshold_shift_of_all_cells_V": {"mean": -0.013, "standard_error": 0.083, "cells": 125, "mean_from_the_stack_with_no_layer": 0.26}, "r2SCAN": {"vacuum_step_hafnia_less_silica_eV": -1.753, "slab_gap_eV": 4.042, "highest_filled_state_shares": {"O": 0.95, "Si": 0.0, "Hf": 0.04, "Be": 0.0, "Ge": 0.01}, "lowest_empty_state_shares": {"O": 0.55, "Si": 0.01, "Hf": 0.26, "Be": 0.0, "Ge": 0.17}, "threshold_shift_V": 0.165, "largest_force_left_eV_per_angstrom": 0.077, "dopants": {"Be": {"effective_coordination_number": 3.34, "oxygen_bond_angstrom": 1.569, "share_of_its_oxygens_on_Si": 0.43, "share_of_its_oxygens_on_Hf": 0.57}, "Ge": {"effective_coordination_number": 3.88, "oxygen_bond_angstrom": 1.748, "share_of_its_oxygens_on_Si": 0.29, "share_of_its_oxygens_on_Hf": 0.62}}, "Si_O_Si_bridges": 44, "oxygens_on_one_Si": 8, "O_O_bonds": 0}, "structure_from_the_learned_potentials": {"cell_angstrom": [10.5, 10.5, 29.0], "elements": "O Si O O Si O O O O O O O Si Si O O Si Si O O Si O O O O O O Si Si O Si Si O Si Si Si O Si O O O Si Si O O O O O Si Si O O Si Si O O O O O O Si O O O O Si O O O O Si O O O O Hf O O Hf O O O O O O O Hf O O O O O O Hf O O O O Hf O O O Hf Hf O O Hf Hf O O O O O O O O Hf O Hf O Hf Hf O Hf O Hf O Hf O Hf Hf O Hf O O Hf O Hf Hf O O Hf O Hf O Be O O O O Ge Be Ge O O O Ge Ge O O Ge Ge O O O O", "tags": "1110101000100111000001001001111110110001010111110001001000010100101100101222221122111122212121221122121111222111111212221222212121112121222112111111111111111111111111", "positions_angstrom": [[4.401, 6.035, 10.202], [1.974, 7.744, 11.946], [9.426, 2.256, 11.751], [10.174, 3.996, 5.344], [6.287, 0.509, 13.836], [6.128, 1.006, 5.822], [5.472, 1.203, 10.136], [4.032, 7.667, 8.446], [0.287, 7.834, 7.66], [8.171, 8.088, 8.01], [5.171, 10.069, 13.132], [9.475, 1.37, 5.736], [5.433, 10.312, 6.716], [3.798, 4.625, 9.638], [9.78, 8.323, 9.974], [9.339, 10.174, 11.625], [9.619, 8.668, 8.41], [2.504, 10.096, 6.978], [2.319, 4.42, 5.723], [2.261, 8.677, 6.176], [0.765, 8.012, 6.116], [6.877, 6.976, 10.054], [1.303, 0.606, 6.605], [10.314, 9.224, 5.505], [6.208, 5.338, 12.022], [5.412, 8.695, 6.399], [7.575, 3.194, 5.646], [2.244, 4.634, 12.192], [4.489, 9.024, 12.12], [4.993, 3.645, 9.998], [5.71, 6.488, 11.076], [8.426, 1.01, 11.486], [10.118, 4.145, 9.992], [4.936, 7.294, 7.141], [5.297, 2.484, 11.045], [9.927, 3.76, 11.556], [6.409, 2.52, 7.949], [6.594, 1.3, 9.01], [6.242, 6.45, 7.588], [2.545, 4.307, 10.617], [8.523, 5.543, 8.568], [9.635, 8.608, 11.559], [10.264, 0.127, 6.389], [7.957, 1.121, 9.902], [8.699, 4.714, 12.248], [3.026, 8.689, 12.726], [6.7, 2.855, 11.734], [5.392, 7.703, 12.086], [9.132, 2.937, 6.053], [0.816, 5.0, 5.976], [6.099, 10.469, 8.199], [2.177, 7.875, 10.334], [6.217, 2.586, 6.323], [9.75, 4.507, 8.442], [2.171, 6.221, 12.396], [9.269, 3.171, 7.657], [0.504, 5.069, 7.575], [4.152, 6.164, 6.265], [0.719, 6.55, 5.412], [4.263, 9.4, 10.546], [3.755, 4.588, 6.496], [3.715, 4.027, 16.203], [2.544, 9.824, 8.57], [3.454, 4.271, 8.059], [8.547, 7.622, 12.309], [7.463, 6.754, 8.581], [7.448, 0.723, 12.754], [2.702, 1.684, 14.504], [3.888, 0.28, 6.576], [4.923, 3.544, 5.997], [3.279, 8.689, 9.466], [9.679, 10.195, 7.852], [1.122, 0.718, 16.611], [2.717, 2.438, 21.636], [10.491, 2.43, 21.83], [4.121, 7.679, 22.126], [2.749, 0.681, 23.587], [8.001, 0.682, 23.587], [10.209, 4.266, 18.184], [3.797, 7.806, 19.895], [10.485, 5.926, 21.835], [7.995, 4.18, 23.601], [1.293, 4.01, 19.483], [6.144, 5.12, 16.903], [3.298, 2.301, 17.828], [3.648, 6.224, 17.744], [9.368, 4.177, 22.126], [2.745, 4.178, 23.596], [0.31, 0.675, 23.645], [1.225, 0.766, 19.459], [2.708, 5.924, 21.639], [7.246, 6.043, 14.352], [7.958, 5.924, 21.64], [7.908, 6.025, 19.457], [7.968, 2.44, 21.64], [10.492, 9.424, 21.827], [0.948, 5.947, 17.846], [1.291, 7.504, 19.998], [1.459, 2.429, 23.218], [7.998, 7.677, 23.591], [3.077, 9.24, 17.761], [5.556, 7.684, 23.656], [4.861, 8.055, 18.192], [2.176, 2.529, 16.197], [3.322, 4.1, 13.314], [9.071, 4.252, 19.983], [4.121, 4.181, 22.125], [6.71, 2.432, 23.223], [5.238, 9.429, 21.834], [9.13, 0.395, 19.983], [5.886, 2.137, 18.309], [9.072, 8.204, 15.677], [8.857, 7.758, 20.008], [3.837, 4.179, 19.776], [6.46, 7.473, 19.247], [0.306, 7.678, 23.651], [4.983, 3.868, 18.053], [5.561, 0.681, 23.648], [9.373, 7.675, 22.123], [5.554, 4.18, 23.654], [7.489, 9.416, 19.61], [4.127, 0.682, 22.122], [2.746, 7.677, 23.593], [6.705, 5.93, 23.226], [5.242, 2.433, 21.833], [7.542, 2.534, 19.556], [5.234, 5.932, 21.839], [2.088, 9.209, 19.662], [2.715, 9.428, 21.637], [2.289, 5.895, 19.408], [0.118, 6.822, 16.074], [6.665, 0.745, 20.13], [1.458, 9.425, 23.218], [9.068, 2.377, 18.163], [7.967, 9.428, 21.638], [2.518, 2.297, 19.63], [0.304, 4.176, 23.652], [9.378, 0.677, 22.12], [6.708, 9.429, 23.22], [3.938, 0.789, 19.995], [0.503, 9.189, 18.117], [1.454, 5.924, 23.222], [6.39, 7.922, 16.503], [10.028, 0.554, 18.263], [6.954, 10.318, 15.167], [7.157, 4.237, 12.006], [4.037, 2.006, 11.932], [8.287, 9.912, 17.692], [0.504, 8.257, 12.322], [6.567, 4.34, 19.395], [6.192, 6.309, 15.659], [5.373, 0.749, 19.164], [7.729, 9.122, 16.175], [4.54, 6.614, 15.125], [0.519, 3.412, 16.584], [1.381, 8.35, 15.584], [3.943, 2.44, 13.592], [3.3, 5.728, 15.981], [5.664, 9.801, 18.485], [8.922, 5.766, 17.716], [1.628, 9.533, 16.759], [8.664, 6.227, 13.354], [9.971, 5.958, 14.409], [1.747, 5.801, 15.346], [5.501, 1.896, 14.291], [0.763, 3.994, 12.412]]}, "structure_after_r2SCAN": {"cell_angstrom": [10.5, 10.5, 29.0], "elements": "O Si O O Si O O O O O O O Si Si O O Si Si O O Si O O O O O O Si Si O Si Si O Si Si Si O Si O O O Si Si O O O O O Si Si O O Si Si O O O O O O Si O O O O Si O O O O Si O O O O Hf O O Hf O O O O O O O Hf O O O O O O Hf O O O O Hf O O O Hf Hf O O Hf Hf O O O O O O O O Hf O Hf O Hf Hf O Hf O Hf O Hf O Hf Hf O Hf O O Hf O Hf Hf O O Hf O Hf O Be O O O O Ge Be Ge O O O Ge Ge O O Ge Ge O O O O", "tags": "1110101000100111000001001001111110110001010111110001001000010100101100101222221122111122212121221122121111222111111212221222212121112121222112111111111111111111111111", "positions_angstrom": [[4.379, 6.057, 10.227], [1.922, 7.797, 11.932], [9.368, 2.311, 11.79], [10.174, 3.996, 5.344], [6.192, 0.628, 13.77], [6.128, 1.006, 5.822], [5.461, 1.22, 10.129], [4.032, 7.667, 8.446], [0.287, 7.834, 7.66], [8.171, 8.088, 8.01], [5.086, 10.148, 13.114], [9.475, 1.37, 5.736], [5.433, 10.312, 6.716], [3.77, 4.658, 9.632], [9.764, 8.358, 9.979], [9.331, 10.23, 11.63], [9.619, 8.668, 8.41], [2.504, 10.096, 6.978], [2.319, 4.42, 5.723], [2.261, 8.677, 6.176], [0.765, 8.012, 6.116], [6.854, 7.009, 10.041], [1.303, 0.606, 6.605], [10.314, 9.224, 5.505], [6.229, 5.42, 12.038], [5.412, 8.695, 6.399], [7.575, 3.194, 5.646], [2.187, 4.7, 12.148], [4.444, 9.069, 12.11], [4.954, 3.669, 9.99], [5.692, 6.54, 11.076], [8.403, 1.048, 11.479], [10.092, 4.157, 10.0], [4.936, 7.294, 7.141], [5.243, 2.502, 11.027], [9.876, 3.808, 11.564], [6.409, 2.52, 7.949], [6.594, 1.3, 9.01], [6.242, 6.45, 7.588], [2.491, 4.362, 10.581], [8.523, 5.543, 8.568], [9.592, 8.661, 11.553], [10.264, 0.127, 6.389], [7.956, 1.161, 9.896], [8.642, 4.765, 12.238], [2.979, 8.736, 12.708], [6.625, 2.901, 11.738], [5.365, 7.758, 12.083], [9.132, 2.937, 6.053], [0.816, 5.0, 5.976], [6.099, 10.469, 8.199], [2.149, 7.902, 10.324], [6.217, 2.586, 6.323], [9.75, 4.507, 8.442], [2.103, 6.275, 12.374], [9.269, 3.171, 7.657], [0.504, 5.069, 7.575], [4.152, 6.164, 6.265], [0.719, 6.55, 5.412], [4.24, 9.419, 10.532], [3.755, 4.588, 6.496], [3.523, 4.306, 16.147], [2.544, 9.824, 8.57], [3.454, 4.271, 8.059], [8.46, 7.711, 12.272], [7.463, 6.754, 8.581], [7.37, 0.746, 12.693], [2.618, 1.828, 14.519], [3.888, 0.28, 6.576], [4.923, 3.544, 5.997], [3.268, 8.689, 9.458], [9.679, 10.195, 7.852], [0.878, 1.026, 16.537], [2.414, 2.753, 21.566], [10.189, 2.745, 21.761], [3.819, 7.995, 22.057], [2.447, 0.996, 23.518], [7.698, 0.997, 23.518], [9.944, 4.545, 18.13], [3.528, 8.122, 19.821], [10.182, 6.242, 21.766], [7.692, 4.496, 23.532], [1.01, 4.324, 19.448], [5.92, 5.41, 16.901], [3.02, 2.606, 17.767], [3.401, 6.537, 17.661], [9.065, 4.492, 22.057], [2.442, 4.494, 23.527], [0.008, 0.99, 23.576], [0.939, 1.088, 19.405], [2.406, 6.239, 21.569], [7.09, 6.221, 14.351], [7.656, 6.239, 21.571], [7.628, 6.319, 19.386], [7.665, 2.755, 21.571], [10.189, 9.74, 21.758], [0.706, 6.226, 17.766], [1.026, 7.819, 19.912], [1.156, 2.744, 23.149], [7.695, 7.993, 23.522], [2.823, 9.547, 17.688], [5.254, 7.999, 23.586], [4.604, 8.354, 18.119], [1.969, 2.827, 16.104], [3.276, 4.179, 13.256], [8.793, 4.55, 19.922], [3.818, 4.496, 22.056], [6.407, 2.748, 23.154], [4.935, 9.744, 21.765], [8.845, 0.722, 19.906], [5.62, 2.427, 18.249], [8.91, 8.423, 15.643], [8.571, 8.058, 19.946], [3.555, 4.488, 19.718], [6.181, 7.768, 19.19], [0.004, 7.993, 23.581], [4.731, 4.161, 18.014], [5.258, 0.996, 23.579], [9.07, 7.991, 22.054], [5.251, 4.496, 23.585], [7.206, 9.716, 19.544], [3.824, 0.998, 22.053], [2.443, 7.992, 23.524], [6.402, 6.245, 23.157], [4.94, 2.748, 21.764], [7.272, 2.813, 19.489], [4.932, 6.247, 21.77], [1.819, 9.523, 19.576], [2.413, 9.743, 21.568], [2.022, 6.209, 19.332], [-0.048, 7.061, 15.979], [6.375, 1.042, 20.08], [1.155, 9.74, 23.149], [8.798, 2.679, 18.093], [7.665, 9.743, 21.569], [2.228, 2.615, 19.559], [0.001, 4.491, 23.583], [9.075, 0.992, 22.051], [6.405, 9.744, 23.151], [3.657, 1.104, 19.926], [0.253, 9.509, 18.032], [1.151, 6.24, 23.153], [6.206, 8.168, 16.457], [9.768, 0.864, 18.192], [6.849, 10.538, 15.138], [7.114, 4.268, 11.986], [3.957, 2.035, 11.893], [8.055, 10.168, 17.644], [0.45, 8.292, 12.322], [6.293, 4.624, 19.363], [6.013, 6.551, 15.619], [5.097, 1.046, 19.105], [7.566, 9.328, 16.141], [4.38, 6.872, 15.043], [0.31, 3.679, 16.566], [1.186, 8.618, 15.523], [3.847, 2.515, 13.543], [3.129, 6.008, 15.902], [5.395, 10.1, 18.424], [8.662, 6.033, 17.67], [1.381, 9.84, 16.671], [8.486, 6.307, 13.304], [9.772, 6.097, 14.393], [1.585, 6.054, 15.251], [5.421, 2.021, 14.206], [0.719, 4.044, 12.41]]}, "run_times": ["melt and quench of 2 cells with the learned potential PET-MAD, 64 runs (166 atoms): 2,776 to 7,722 s each on 4 vCPUs (AMD EPYC, Intel Xeon).", "r²SCAN relaxation, 128 runs (166 atoms): 108 to 814 s each on 16 vCPUs (AMD EPYC, Intel Xeon).", "HSE06 single point, 4 runs (166 atoms): 473 to 689 s each on 16 vCPUs (AMD EPYC)."]}